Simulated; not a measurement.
{"formula": "CdCO3", "space_group": "R-3c", "property": "the elastic constants, and the bulk, shear and Young's moduli", "method": {"name": "small strains, starting from the crystal as relaxed in rev-vdW-DF2", "program": "VASP 6.6.1", "run_in": "rev-vdW-DF2", "as_run": ["VASP strained the relaxed crystal, in rev-vdW-DF2."], "by_quantity": ["bulk modulus: rev-vdW-DF2, Hill's mean"], "in_general": "The cell is strained slightly along each independent direction, its atoms are relaxed, and the elastic constants are read from the stresses, in the ground state's own method and magnetic order. The moduli are Hill's means for a dense polycrystal at 0 K. They say how a perfect crystal gives at first, and nothing of when it yields or breaks. Our DFT code, VASP or ABINIT gives the forces and stresses, and our own scripts fit the constants to them. Outside our DFT code they also relax the atoms, and they correct VASP's stress for its cutoff."}, "notes": ["VASP strained the relaxed crystal, in rev-vdW-DF2."], "structure": {"cell": {"a": 4.978, "c": 16.221}, "sites": [["Cd", "6b", 0, 0, 0], ["C", "6a", 0, 0, 0.25], ["O", "18e", 0.2602, 0, 0.25]], "relaxed_in": "rev-vdW-DF2", "starting_structure": "a measured one from the Crystallography Open Database"}, "values": {"bulk_modulus_in_GPa": 99, "shear_modulus_in_GPa": 34, "Young's_modulus_in_GPa": 92}, "notes_on_the_results": {"notes": ["Elastic constants in GPa (atoms relaxed under strains of about 1%, x along a and y in the plane of a and b): C₁₁ = 182, C₁₂ = 94.0, C₁₃ = 75.0, C₃₃ = 98.9, C₄₄ = 34.2, C₁₄ = 13.6.", "A polycrystal, by Hill's mean: bulk modulus 99.0 GPa, shear modulus 34.3 GPa, Young's modulus 92.3 GPa, Poisson's ratio 0.34."]}, "run_times": {"this_calculation": ["The learned potential PET-OMat, finite-difference Hessian to precondition DFT's relaxation, 5 runs (10 atoms): 4 to 5 s each on 4 vCPUs (AMD EPYC), summing to 24 s.", "VASP, rev-vdW-DF2 relaxation in a fixed cell for the elastic constants, 5 runs (10 atoms, 196 k-points): from 66 s (2 steps) to 3.7 min (4 steps) on 16 vCPUs, summing to 12 min.", "Together these used 3.2 vCPU-hours."]}}